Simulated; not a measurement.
{"formula": "Eu2BiS4", "space_group": "Pnma", "property": "surface energy and work function", "of": {"face": "(1 0 1)", "termination": "Bi, with S at 0.13 Å and Eu at 0.67 Å beneath it as cut"}, "method": {"name": "r²SCAN on a slab", "program": "dft", "known_error": "In our r²SCAN tests on four faces of Fe and Ni, work functions were 0.25 to 1.0 eV too low, and Fe's mean surface energy matched measurement; other magnets' are untested."}, "notes": ["The slab was started in the crystal's magnetic order, and no other was tried at the face.", "Its f electrons can settle in other orbitals than the crystal's, which isn't checked directly. In our tests that moved a metal's surface energy by about 0.1 J/m², and made an oxide's far too high.", "The surface stress is rough: in our test on one face of a metal, it went from 0.8 to 1.9 N/m with the mesh and the thickness.", "The moments are sizes, for each element's outermost atoms, however deep those lie. Each is within a sphere whose radius is about 0.4 of its atom's shortest bond, so a change in that bond at the face changes the value by that alone.", "The cut breaks 10.6 Bi–S (2.65 to 3.04 Å) and 8.0 Eu–S (2.97 to 3.03 Å) bonds per nm², for the two new faces together.", "The slab is bare and stoichiometric. A learned potential (PET-OMat) chose its cut and starting positions, from which r²SCAN relaxed it. A reconstruction may have been missed, and no other thickness was tried.", "The values leave out spin–orbit coupling.", "The remaining notes are on the crystal's structure and ground state.", "r²SCAN can make the volume of a compound of divalent Eu 5% too small.", "r²SCAN can choose the wrong magnetic order in a metal."], "caution": "Some of these results are doubtful; see the notes after them.", "values": {"surface_energy_J_per_m2": 0.68, "work_function_eV": 4.36, "tensile_surface_stress_averaged_over_directions_N_per_m": 0.6, "outer_atoms_move_out_from_slab_middle_A": {"Bi": 0.78}, "moment_within_spheres_of_topmost_atoms_μB": {"Eu": 6.64}, "their_moment_within_spheres_in_the_crystal_μB": {"Eu": 6.57}}, "structure": {"cell": {"a": 11.64, "b": 4.043, "c": 14.549}, "sites": [["Eu", "4c", 0.1105, 0.25, 0.0983], ["Eu", "4c", 0.2704, 0.25, 0.3474], ["Bi", "4c", 0.0628, 0.25, 0.6073], ["S", "4c", 0.0197, 0.25, 0.2911], ["S", "4c", 0.06, 0.25, 0.9064], ["S", "4c", 0.2588, 0.25, 0.6997], ["S", "4c", 0.3268, 0.25, 0.9829]], "relaxed_in": "r²SCAN", "starting_structure": "a calculated one from the Materials Project", "slab": {"atoms": 56, "thickness_A": 18.2, "surface_cell": {"a": 4.04, "b": 18.63, "gamma": 90.0}}}, "ground_state": {"method": "r²SCAN", "program": "dft", "energy_above_hull_meV_per_atom": 0, "magnetic_order": "ferromagnetic"}, "notes_on_the_results": {"notes": ["Relaxing forms new Eu–S bonds of 2.78 Å in place of severed ones.", "It moves S atoms by up to 2.9 Å, so the values are of a face that has rearranged, and may no longer end as it was cut.", "Another cut of this face gives 0.59 J/m².", "The remaining notes are on the crystal's structure and ground state.", "The ground state's Fermi level lies about 0.2 eV below a gap of about 1.2 eV, with 4 holes between them for every 28 atoms. r²SCAN puts europium's filled 4f states too high, which often closes a gap, and then makes its magnetic order unreliable. In that functional the crystal's electrons nearly fill whole bands, so the real one may well be a semiconductor."]}, "run_times": {"this_property": ["The learned potential PET-OMat, first guess at the structure, which DFT may not use (28 atoms): 10 s on 4 vCPUs (AMD EPYC).", "The learned potential PET-OMat, screening and relaxations of candidate slabs, 4 runs: from 47 s (at most 96 atoms, 1 face) to 6.3 min (at most 96 atoms, 12 faces) on 16 vCPUs, summing to 10 min.", "r²SCAN relaxation in a fixed cell, 5 runs (spin-polarised, cell with vacuum): from 81 s (28 atoms, 36 k-points, 5 steps) to 5.9 min (56 atoms, 18 k-points, 5 steps) on 16 vCPUs, summing to 14 min.", "r²SCAN single point, 8 runs (spin-polarised): from 76 s (28 atoms, 70 k-points, cell with vacuum) to 5.2 min (56 atoms, 42 k-points, cell with vacuum) on 16 vCPUs, summing to 21 min.", "Together these used 12 vCPU-hours.", "These runs were for 5 cuts of its faces together."]}}